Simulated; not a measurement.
{"formula": "Mn2Al3Si3O11(OH)3", "space_group": "P2_1/m", "property": "relaxed structure and ground state", "method": {"name": "r²SCAN0", "program": "dft", "in_general": "The crystal is relaxed with density functional theory in a plane-wave PAW code, using r²SCAN0, a hybrid of r²SCAN with a quarter of exact exchange, with spin. DFT starts from a learned potential's guess (PET-MAD or PET-OMat) where that lies near the starting structure, and from the starting structure too where the guess goes far. A few collinear magnetic orders are tried wherever a moment survives, and the relaxation keeps the starting symmetry unless such an order lowers it. All this is at 0 K, for perfectly ordered crystals, without zero-point energy, spin–orbit coupling, a Hubbard U or long-range dispersion forces. Here r²SCAN relaxes each crystal first and searches its magnetic orders. r²SCAN0 then relaxes it again on a coarser k-mesh, and its energy is corrected to the usual mesh by the change that r²SCAN shows between the two. In HSE06, where we tested it, that leaves an error of about 2 meV per atom in an insulator, and up to 20 in a metal. Where both functionals give a crystal no moments and a gap of over 0.15 eV, and r²SCAN shows that the coarser mesh displaces its structure, that is corrected in the same way.", "caveats": ["This is ideal sursassite. The mineral also holds some Ca, Mg and Fe."]}, "values": {"volume_Å3_per_atom": 8.95, "density_g_per_cm3": 3.73, "formation_energy_eV_per_atom": -2.712, "band_gap_eV": 6.55, "least_direct_gap_eV": 6.55, "magnetic_order": "antiferromagnetic", "net_spin_moment_μB_per_formula_unit": 0.0, "largest_atomic_spin_moment_μB": 4.31}, "structure": {"cell": {"a": 8.595, "b": 5.716, "c": 9.64, "beta": 109.12}, "sites": [["Mn", "2e", 0.2457, 0.25, 0.3271], ["Mn", "2e", 0.3358, 0.25, 0.6879], ["Al", "2a", 0, 0, 0], ["Al", "2b", 0.5, 0, 0], ["Al", "2c", 0, 0, 0.5], ["H", "2e", 0.0541, 0.25, 0.7309], ["H", "2e", 0.2073, 0.25, 0.968], ["H", "2e", 0.4475, 0.25, 0.1756], ["Si", "2e", 0.6569, 0.25, 0.4892], ["Si", "2e", 0.7071, 0.25, 0.8067], ["Si", "2e", 0.807, 0.25, 0.1941], ["O", "2e", 0.0596, 0.25, 0.6306], ["O", "2e", 0.0881, 0.25, 0.9243], ["O", "2e", 0.4128, 0.25, 0.0674], ["O", "2e", 0.4944, 0.25, 0.352], ["O", "2e", 0.5719, 0.25, 0.8934], ["O", "2e", 0.5917, 0.25, 0.633], ["O", "2e", 0.9125, 0.25, 0.0825], ["O", "2e", 0.9494, 0.25, 0.36], ["O", "4f", 0.1848, 0.5165, 0.1676], ["O", "4f", 0.2279, 0.5139, 0.4995], ["O", "4f", 0.3089, 0.5223, 0.8325]], "relaxed_in": "r²SCAN0", "starting_structure": "a measured one from the Crystallography Open Database", "before_relaxation": {"space_group": "P2_1/m", "cell": {"a": 8.709, "b": 5.794, "c": 9.779, "beta": 108.95}, "sites": [["Mn", "2e", 0.2283, 0.25, 0.3252], ["Mn", "2e", 0.33, 0.25, 0.6869], ["Al", "2a", 0, 0, 0], ["Al", "2b", 0.5, 0, 0], ["Al", "2c", 0, 0, 0.5], ["H", "2e", 0.06, 0.25, 0.731], ["H", "2e", 0.2068, 0.25, 0.966], ["H", "2e", 0.44, 0.25, 0.176], ["Si", "2e", 0.6545, 0.25, 0.4941], ["Si", "2e", 0.7065, 0.25, 0.8067], ["Si", "2e", 0.8072, 0.25, 0.1917], ["O", "2e", 0.0627, 0.25, 0.631], ["O", "2e", 0.0879, 0.25, 0.9272], ["O", "2e", 0.4152, 0.25, 0.0706], ["O", "2e", 0.4888, 0.25, 0.3565], ["O", "2e", 0.5714, 0.25, 0.8935], ["O", "2e", 0.5893, 0.25, 0.6366], ["O", "2e", 0.9141, 0.25, 0.0807], ["O", "2e", 0.9487, 0.25, 0.3515], ["O", "4f", 0.1858, 0.5177, 0.1668], ["O", "4f", 0.2399, 0.5132, 0.4995], ["O", "4f", 0.3093, 0.5246, 0.837]]}}, "measured": ["The calculation began from the structure of COD 9013690 (Nagashima et al., American Mineralogist, 2009, doi:10.2138/am.2009.3223)."], "notes_on_the_results": {"notes": ["Relaxed Mn₂Al₃Si₃O₁₁(OH)₃: space group P2_1/m, 50 atoms in the primitive cell, 8.95 Å³ per atom, 3.73 g/cm³", "Neighbours: Mn1 has 6 O (5 at 2.07 to 2.29 and 1 at 2.67 Å) [MnO₆ octahedron, uneven bonds, angles 68 to 103°; 1 more O at 3.06 Å]. Mn2 has 7 O at 2.15 to 2.42 Å. Al1 and Al2 have 6 O at 1.83 to 1.97 Å [AlO₆ octahedron, angles 82 to 98°]. Al3 has 6 O (2 at 1.86, 2 at 1.92 and 2 at 1.96 Å) [AlO₆ octahedron, angles 82 to 98°]. H1 has 1 O at 0.98 Å, and faces 1 O at 1.79 Å (O–H···O 169°). H2 and H3 have 1 O at 0.97 to 0.99 Å, and face 1 O at 1.61 to 1.71 Å (O–H···O 172 to 177°). Si1, Si2 and Si3 have 4 O at 1.58 to 1.67 Å [SiO₄ tetrahedron, angles 103 to 114°]. O1 has 1 H at 0.98 Å, 2 Al at 1.86 Å (Al–O–Al 100°) and 1 Mn at 2.25 Å. O2 and O3 have 1 H at 0.97 to 0.99 Å and 2 Al at 1.83 to 1.87 Å (Al–O–Al 99 to 103°). O4 has 1 Si at 1.58 Å and 1 Mn at 2.07 Å (Si–O–Mn 134°). O5 has 1 Si at 1.64 Å, 2 Al at 1.97 Å and 1 Mn at 2.33 Å. O6 has 2 Si at 1.64 and 1.66 Å (127° apart) and 1 Mn at 2.42 Å. O7 has 1 Si at 1.62 Å and 2 Al at 1.91 Å. O8 has 1 Si at 1.67 Å, 2 Al at 1.92 Å and 1 Mn at 2.67 Å. O9 and O11 have 1 Si at 1.60 to 1.61 Å, 1 Al at 1.86 to 1.89 Å (Si–O–Al 118 to 121°) and 1 Mn at 2.10 to 2.15 Å. O10 has 1 Si at 1.66 Å, 1 Al at 1.96 Å (Si–O–Al 127°) and 2 Mn at 2.29 and 2.31 Å. The shortest Al–Al distance is 2.86 Å, Si–Si 2.95 Å, Al–Si 2.96 Å, Mn–Si 3.02 Å, Mn–Al 3.20 Å and Mn–Mn 3.31 Å.", "Formation energy: −2.712 eV per atom, from antiferromagnetic δ-Mn (space group Im-3m, not its usual form), fcc Al (space group Fm-3m), H₂ molecules, Si (space group Fd-3m) and O₂ molecules.", "Magnetism: antiferromagnetic, with no net moment. Spins are opposed in all of the Mn1–Mn2 pairs at 3.31 Å and in none at 4.63 Å. The spins form alternating (001) layers, 3.3 to 5.8 Å apart. The moments within atomic spheres, whose radii are about 0.4 of each atom's shortest bond and so grow with it, are Mn1 ±4.22, Mn2 ±4.31, O4 ±0.03 μB. r²SCAN searched the magnetic orders from six collinear starts, and its best with opposed spins was then relaxed in r²SCAN0, as were parallel spins. In r²SCAN0 it lies 2.1 meV per Mn below them. In r²SCAN itself, the best order with opposed spins lies 4.4 meV per Mn below parallel spins.", "r²SCAN had relaxed the crystal to 9.09 Å³ per atom.", "Band gap (r²SCAN0): 6.55 eV, direct, at Γ. The valence bands are as high at the zone-boundary point k = (0.5, 0, 0), to within 0.01 eV. On this structure r²SCAN's gap is 3.63 eV, and direct. Here k is in the reciprocal axes of the conventional cell."]}, "run_times": {"this_calculation": ["The learned potential PET-OMat, first guess at the structure, which DFT may not use (50 atoms): 17 s on 4 vCPUs (AMD EPYC).", "r²SCAN single point, 12 runs (50 atoms, spin-polarised): from 7 s (18 k-points, light settings) to 2.7 min (96 k-points) on 16 vCPUs, summing to 7.4 min.", "r²SCAN single point, 2 runs (50 atoms, 8 k-points, spin-polarised): 37 to 46 s each on 4 vCPUs (Intel Xeon).", "r²SCAN relaxation (50 atoms, 24 k-points, spin-polarised, 5 steps): 24 s on 16 vCPUs (AMD EPYC).", "r²SCAN0 single point, 2 runs (50 atoms, 8 k-points, spin-polarised): 66 s to 3.0 min each on 16 vCPUs (Intel Xeon).", "PBEsol+U single point, 2 runs (50 atoms, 9 k-points, spin-polarised): 33 to 43 s each on 4 vCPUs (Intel Xeon).", "r²SCAN0 single point, 2 runs (50 atoms, 8 k-points, spin-polarised): 3.1 to 7.7 min each on 16 vCPUs.", "r²SCAN0 relaxation, 2 runs (50 atoms, 8 k-points, spin-polarised, 6 steps): 15 to 18 min each on 16 vCPUs.", "r²SCAN single point with band energies, 2 runs (50 atoms, 96 k-points, spin-polarised): 72 s (bands at 26 k-points) and 1.8 min (bands at 61 k-points) on 16 vCPUs (Intel Xeon).", "r²SCAN0 single point with band energies (50 atoms, 12 k-points, bands at 4 k-points, spin-polarised): 8.6 min on 16 vCPUs (Intel Xeon).", "Together these used 18 vCPU-hours."]}}